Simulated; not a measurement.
{"formula": "La2GaN3", "space_group": "C2/c", "property": "orbital make-up of the electronic states", "method": {"name": "r²SCAN, with Löwdin's projections of the states", "program": "our DFT code", "known_error": "In our tests on 61 crystals, our DFT code and VASP agreed within 0.05 eV on a centre and 1 point on a share nine times in ten, but another choice of orbitals often changes a share by 10 to 60% of itself, and typically moves a centre by 0.1 eV, or by 0.3 for an early metal's d and 0.7 for a metal's p."}, "notes": ["Our DFT code projects the states on free atoms' orbitals, made orthogonal by Löwdin's method, and our own script averages over energy, so counts and shares are approximate.", "A shell's centre is the mean energy of the middle 80% of its filled states, over all its element's atoms, and its marks are the means around their 10% and 90% points. Its count includes its share of the bonds, so a formally empty shell has one too.", "Energies are from the valence-band top, and states are counted down to −12 eV, or −17 for Ga 4s. A shell may have gaps between its marks, so its centre is a mean and needn't be a level. Weight in a distant band can pull a mark far out, and the centre too.", "The shares of the highest filled and the lowest empty state are means over any states that are degenerate with them. Those within 0.3 eV can differ, since a flatter band nearby can outweigh that state.", "The rest of the states lies in shells that aren't named, such as most elements' outer s, or in no orbital, as between the atoms. Most metals' empty p shells aren't projected on, so their neighbours' counts and shares take in part of that weight.", "The d shell of La is wide enough to take in part of the neighbours' states, so its weight in the filled states can be too high.", "The f shell of La is empty in the free atom, so its count is mixed in from other states, and its weight in the filled states depends much on the projection.", "r²SCAN puts the empty f levels of La too low, so their share of the lowest empty states can be too high.", "The remaining notes are on the crystal's structure and ground state.", "The gap in r²SCAN is typically 20 to 30% too narrow, by our tests."], "caution": "Some of these results are doubtful; see the notes after them.", "structure": {"cell": {"a": 5.714, "b": 10.932, "c": 11.993, "beta": 93.49}, "sites": [["La", "8f", 0.2392, 0.1053, 0.4251], ["La", "8f", 0.2395, 0.2068, 0.8491], ["Ga", "8f", 0.2309, 0.4985, 0.3373], ["N", "4e", 0, 0.5983, 0.25], ["N", "4e", 0, 0.9926, 0.25], ["N", "8f", 0.1741, 0.3229, 0.3703], ["N", "8f", 0.2178, 0.1005, 0.0286]], "relaxed_in": "r²SCAN", "starting_structure": "a calculated one from the Materials Project"}, "values": {"filled_shells": {"La 5d": {"electrons_per_atom": 1.5, "centre_eV": -2.08, "lower_mark_eV": -6.3, "upper_mark_eV": -0.7}, "La 4f": {"electrons_per_atom": 0.2, "centre_eV": -1.21, "lower_mark_eV": -4.4, "upper_mark_eV": -0.3}, "Ga 4s": {"electrons_per_atom": 0.7, "centre_eV": -7.8, "lower_mark_eV": -15.4, "upper_mark_eV": -3.8}, "Ga 4p": {"electrons_per_atom": 1.1, "centre_eV": -3.88, "lower_mark_eV": -11.6, "upper_mark_eV": -1.5}, "N 2p": {"electrons_per_atom": 4.1, "centre_eV": -1.63, "lower_mark_eV": -3.9, "upper_mark_eV": -0.4}}, "shares_within_0.3_eV_of_the_valence_band_top_percent": {"N 2p": 83, "La 4f": 6, "La 5d": 6, "the rest": 5}, "shares_within_0.3_eV_of_the_conduction_band_bottom_percent": {"La 5d": 69, "N 2p": 13, "La 4f": 10, "Ga 4p": 2, "the rest": 5}, "shares_of_the_highest_filled_state_percent": {"N 2p": 84, "La 4f": 9, "La 5d": 2, "the rest": 4}, "shares_of_the_lowest_empty_state_percent": {"La 5d": 74, "N 2p": 13, "La 4f": 5, "Ga 4p": 3, "the rest": 5}}, "ground_state": {"method": "r²SCAN", "program": "our DFT code", "energy_above_hull_meV_per_atom": 0, "magnetic_order": "none"}, "notes_on_the_results": {"notes": ["What a shell has below the lowest energy that is counted, as in the 2s bands of N, O and F, is left out, so its count can be short. That limit may run through a band here, so the marks and centres of Ga 4p may depend on it."]}, "run_times": {"this_property": ["Our DFT code, r²SCAN single point with density of states (24 atoms, 75 k-points, 605-point k-mesh for the density of states): 94 s on 16 vCPUs (Intel Xeon)."]}}